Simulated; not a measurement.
{"formula": "NiMn2Fe3(PO4)6", "space_group": "P1", "property": "band gap and magnetic moments under pressure", "method": {"name": "r²SCAN+U (U = 2.4 eV on Ni, 1.7 eV on Mn and 2.5 eV on Fe), from cells of slightly less and more volume with the shape and atoms relaxed, at 0 K", "program": "dft", "known_error": "In our tests of r²SCAN on nine mostly stiff crystals without moments, the gap's dE/d ln V was on average 1.0 eV from the measured one and its dE/dP 7 meV per GPa, though a soft crystal's error per GPa can be many times that, and those tests say nothing of a magnet's slopes."}, "notes": ["The remaining notes are on the crystal's structure and ground state.", "In our tests on oxides, the gap in r²SCAN with a U missed measured ones by 0.5 eV on average, and was about as often too wide as too narrow.", "r²SCAN+U can choose the wrong magnetic order, or give one to a crystal that really has none.", "With a U, an order of the d orbitals can distort a crystal far more than it really does."], "caution": "The crystal's structure or ground state is in some doubt; see the notes after the results.", "structure": {"cell": {"a": 8.217, "b": 8.224, "c": 8.528, "alpha": 93.11, "beta": 117.65, "gamma": 117.28}, "sites": [["Ni", "1a", 0, 0, 0], ["Mn", "1a", 0.7022, 0.6315, 0.3414], ["Mn", "1a", 0.7028, 0.1354, 0.8425], ["Fe", "1a", 0.0016, 0.4916, 0.5011], ["Fe", "1a", 0.4063, 0.7756, 0.1889], ["Fe", "1a", 0.4075, 0.2761, 0.6875], ["P", "1a", 0.1812, 0.3801, 0.8803], ["P", "1a", 0.2194, 0.8893, 0.8077], ["P", "1a", 0.493, 0.1924, 0.3777], ["P", "1a", 0.5017, 0.6819, 0.5951], ["P", "1a", 0.9082, 0.5919, 0.093], ["P", "1a", 0.9186, 0.0723, 0.3084], ["O", "1a", 0.0006, 0.2244, 0.9054], ["O", "1a", 0.0408, 0.7388, 0.6074], ["O", "1a", 0.0614, 0.4513, 0.7365], ["O", "1a", 0.0954, 0.9562, 0.8502], ["O", "1a", 0.1316, 0.0961, 0.4509], ["O", "1a", 0.1335, 0.6305, 0.1673], ["O", "1a", 0.2731, 0.6352, 0.5207], ["O", "1a", 0.2757, 0.2963, 0.8125], ["O", "1a", 0.2858, 0.1762, 0.2329], ["O", "1a", 0.3338, 0.8176, 0.9528], ["O", "1a", 0.3724, 0.5333, 0.0757], ["O", "1a", 0.4078, 0.0513, 0.7932], ["O", "1a", 0.516, 0.0328, 0.316], ["O", "1a", 0.5333, 0.5281, 0.6668], ["O", "1a", 0.5356, 0.1958, 0.5749], ["O", "1a", 0.548, 0.6935, 0.436], ["O", "1a", 0.6654, 0.8854, 0.753], ["O", "1a", 0.6806, 0.4006, 0.4104], ["O", "1a", 0.7342, 0.8687, 0.2813], ["O", "1a", 0.7402, 0.3874, 0.932], ["O", "1a", 0.8578, 0.571, 0.2506], ["O", "1a", 0.877, 0.0704, 0.1109], ["O", "1a", 0.8768, 0.746, 0.0262], ["O", "1a", 0.8997, 0.2364, 0.3677]], "relaxed_in": "r²SCAN+U (U = 2.4 eV on Ni, 1.7 eV on Mn and 2.5 eV on Fe)", "starting_structure": "a calculated one from the Alexandria database"}, "values": {"gap_slope_with_pressure_meV_per_GPa": 27.9, "gap_slope_with_log_volume_eV": -3.13, "least_direct_gap_slope_with_log_volume_eV": -2.59, "log_moment_slope_with_log_volume": 0.38, "hydrostatic_bulk_modulus_GPa": 112}, "ground_state": {"method": "r²SCAN+U", "program": "dft", "energy_above_hull_meV_per_atom": 80, "band_gap_eV": 0.24, "magnetic_order": "ferrimagnetic", "kind_of_order_is_decided_in_this_method": false}, "notes_on_the_results": {"notes": ["With 1% less and more volume (steps of 0.01 in ln V), and the shape and atoms relaxed, in the same magnetic order, the pressure changes by +1.13 and −1.11 GPa, which is a bulk modulus of 112 GPa. Each 1% of volume changes a by 0.39%, b by 0.33% and c by 0.33%, and the angles too.", "The r²SCAN+U gap changes by +32 meV when squeezed and by −31 meV when stretched, so dE/d ln V is −3.13 eV and dE/dP is 27.9 meV per GPa.", "The least direct gap changes by +26 meV when squeezed and by −25 meV when stretched, so its dE/d ln V is −2.59 eV and its dE/dP is 23.1 meV per GPa.", "The integral of the spin density's size, which is 0.69 μB per atom, changes by −0.36% when squeezed and by +0.40% when stretched, so d ln m/d ln V is 0.38. The net moment doesn't change.", "The remaining notes are on the crystal's structure and ground state.", "The crystal's relaxation began in space group R3 with 36 atoms in the primitive cell, and didn't keep that symmetry."]}, "run_times": {"this_property": ["r²SCAN+U relaxation in a fixed cell, 11 runs (72 atoms, 60 k-points, spin-polarised): from 7.8 min (6 steps) to 36 min (9 steps) on 16 vCPUs, summing to 3.5 h.", "r²SCAN+U single point, 3 runs (36 atoms, spin-polarised): from 64 s (120 k-points) to 3.2 min (5×5×5 k-mesh) on 16 vCPUs, summing to 6.9 min.", "r²SCAN+U single point with band energies, 3 runs (36 atoms, spin-polarised): from 4.7 min (120 k-points, bands at 233 k-points) to 7.4 min (5×5×5 k-mesh, bands at 201 k-points) on 16 vCPUs (Intel Xeon), summing to 19 min.", "Together these used 63 vCPU-hours."]}}